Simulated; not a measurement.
{"formula": "Na2Zn3(SeO3)4", "space_group": "C2/c", "property": "spin–orbit splittings at the band edges", "method": {"name": "r²SCAN with spin–orbit coupling", "program": "dft", "known_error": "In our tests on 11 semiconductors with no atom heavier than tellurium, r²SCAN's split-off energies were typically 5% under the measured ones (in Carrier and Wei, arXiv:cond-mat/0403409), while its gaps are usually too narrow, and its spin splittings have had only one test against measurement (Sakano et al., arXiv:1205.3005)."}, "notes": ["The bands, and so the gap, were made self-consistent with spin–orbit coupling, with no atom moved.", "The crystal has an inversion, which with time reversal keeps every level twofold, so no band's spins are split.", "Coordinates of k are in the reciprocal axes of the conventional cell.", "The remaining notes are on the crystal's structure and ground state.", "The gap in r²SCAN is typically 20 to 30% too narrow, by our tests."], "values": {"r²SCAN_gap_without_the_coupling_eV": 4.09, "r²SCAN_gap_with_the_coupling_eV": 4.09, "valence_top_at": "zone-boundary point k = (1, 0, 0)", "conduction_bottom_at": "near k = (0, 0.25, 0)", "valence_spin_splitting_meV": 0, "valence_spin_splitting_coefficient_α_eV_Å": 0, "conduction_spin_splitting_meV": 0, "conduction_spin_splitting_coefficient_α_eV_Å": 0}, "structure": {"cell": {"a": 12.209, "b": 6.704, "c": 14.573, "beta": 90.2}, "sites": [["Na", "8f", 0.1266, 0.1345, 0.465], ["Zn", "4e", 0, 0.2315, 0.25], ["Zn", "8f", 0.0075, 0.3122, 0.868], ["Se", "8f", 0.1403, 0.33, 0.0682], ["Se", "8f", 0.1813, 0.1014, 0.7313], ["O", "8f", 0.0301, 0.4009, 0.14], ["O", "8f", 0.0679, 0.2107, 0.9845], ["O", "8f", 0.0982, 0.0879, 0.6368], ["O", "8f", 0.1274, 0.3088, 0.7808], ["O", "8f", 0.1283, 0.0892, 0.2964], ["O", "8f", 0.1752, 0.4515, 0.524]], "relaxed_in": "r²SCAN", "starting_structure": "a measured one from the Crystallography Open Database"}, "ground_state": {"method": "r²SCAN", "program": "dft", "energy_above_hull_meV_per_atom": 0, "magnetic_order": "none"}, "notes_on_the_results": {"notes": ["Without the coupling, the valence edge at the zone-boundary point k = (1, 0, 0) has three levels within 270 meV. With it, the second pair of levels there lies 64 meV lower than the first, and the third 270 meV lower. The closest fit to one threefold level has a split-off energy of under 1 meV. That doesn't count as a value, since unrelated levels can fit so small an energy by chance.", "Without the coupling, the conduction edge isn't a threefold level that lies clear of the other bands, so it gets no split-off energy."]}, "run_times": {"this_property": ["r²SCAN+SOC single point with band energies (42 atoms, 16 k-points, with a search for the band edges over many further k-points): 68 s on 16 vCPUs (Intel Xeon)."]}}